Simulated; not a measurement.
{"formula": "Ta6Mo3Fe", "space_group": "P2_1/m", "property": "Bader charges", "method": {"name": "r²SCAN, with Bader's analysis of the density", "program": "our DFT code", "known_error": "In our tests on over 100 crystals, our DFT code's and VASP's mean charges of an element differed by 0.01 e in the median, and by about 0.3 e at most, in perchlorates, where our DFT code's match a calculation with all the electrons."}, "notes": ["Sites are numbered by element in the order of the structure's list, and are given only where an element's atoms differ by 0.05 e or more.", "A Bader charge is not an oxidation state: in a salt it's usually smaller, and in an alloy it also counts how the atoms share the space.", "Our own script averages the atoms' charges, and gives any maximum of the density on a bond between two like atoms of a non-metal or metalloid to those atoms.", "Electrons between the atoms, as in an electride, count as an atom's unless the density has a maximum there.", "The values leave out spin–orbit coupling.", "The remaining notes are on the crystal's structure and ground state.", "r²SCAN puts the magnetic metals Cr, Fe and Co too low in energy beside many of their compounds, so one that has been made can seem unstable, most of all where that element is among its competing phases.", "r²SCAN can give a metal moments that are too large, or that the real one lacks, and can choose the wrong order."], "values": {"mean_charges_e": {"Ta": 0.41, "Mo": -0.58, "Fe": -0.73}, "charges_of_unlike_sites_e": {"Ta1": 0.51, "Ta2": 0.56, "Ta3": -0.02, "Ta4": 0.38, "Ta5": 0.57, "Ta6": 0.46, "Mo1": -0.61, "Mo2": -0.55, "Mo3": -0.59}, "mean_basin_volumes_Å3": {"Ta": 16.1, "Mo": 17.8, "Fe": 15.0}}, "structure": {"cell": {"a": 7.833, "b": 4.552, "c": 9.633, "beta": 106.17}, "sites": [["Ta", "2e", 0.0434, 0.25, 0.3982], ["Ta", "2e", 0.2578, 0.25, 0.9972], ["Ta", "2e", 0.3492, 0.25, 0.2975], ["Ta", "2e", 0.4463, 0.25, 0.6041], ["Ta", "2e", 0.6474, 0.25, 0.1912], ["Ta", "2e", 0.8564, 0.25, 0.8062], ["Mo", "2e", 0.1543, 0.25, 0.7028], ["Mo", "2e", 0.7459, 0.25, 0.5003], ["Mo", "2e", 0.9487, 0.25, 0.0993], ["Fe", "2e", 0.5519, 0.25, 0.8991]], "relaxed_in": "r²SCAN", "starting_structure": "a calculated one from the Alexandria database"}, "ground_state": {"method": "r²SCAN", "program": "our DFT code", "energy_above_hull_meV_per_atom": 60, "magnetic_order": "antiferromagnetic"}, "run_times": {"this_property": ["Our DFT code, r²SCAN single point with Bader charges (40 atoms, 140 k-points, spin-polarised): 8.6 min on 16 vCPUs (Intel Xeon)."]}}